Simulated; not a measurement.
{"subject": "Diffusion of one Nb adatom on two layers of pseudomorphic Nb on W(110)", "series": ["Adatoms on two layers of pseudomorphic Nb on W(110), in which the adatom changes", "Nb adatoms on W(110), with a pseudomorphic cap beneath them, in which the cap changes"], "substrate": "The cell has Nb₃₂W₄₈ and one adatom, in 10.95 × 10.95 Å at 109°, and is 24.4 Å high. It was cut from the bcc crystal (a = 3.162 Å in r²SCAN+rVV10), with close-packed rows along x, and its lowest 32 atoms are held. The added element's arrangement is a chosen model, begun on the sites that continue the metal's own stacking, and wasn't compared with others, such as mixed, clustered or misfitted ones. The clean slab was relaxed in each semilocal method, also from one random shake, which found nothing lower by over 0.02 eV. No other reconstruction was tried, whatever the real face does.", "method": {"r²SCAN+rVV10": "Plane-wave PAW in the DFT code, with a cutoff of 450 eV (the middle of a smooth one), 3 × 3 k-points centred on Γ, Gaussian smearing of 0.15 eV extrapolated to zero, and a dipole correction. Spin is collinear, with a free moment. Each site and saddle is converged to 0.03 eV/Å on DFT's own forces, and each saddle's DFT curvature along its path is negative or nearly zero, unless a doubt says otherwise. Forces had an SCF tolerance of 1e-6 eV an atom, which is looser than the default. Each energy had the default, and the program's search for lower electronic states.", "PBEsol": "Converged in the same way at its own lattice constant (-0.2%), with a cutoff of 420 eV. Its points began at r²SCAN+rVV10's, and it had no search of its own for other sites or paths.", "RPBE": "Converged in the same way at its own lattice constant (+1.1%), with a cutoff of 420 eV. Its points began at r²SCAN+rVV10's, and it had no search of its own for other sites or paths.", "search": "The learned potential PET-MAD-S v1.6.0 and then PET-OMat-S v1.0.0, corrected to this case's 12 r²SCAN+rVV10 points, proposed the structures. From 6 unlike places it found 1 site and traced 2 paths between sites, and 2 exchanges with one surface atom, of which DFT followed the lowest if it came within about 0.6 eV of the hops. Every energy here is DFT's, but which sites a saddle joins, and the stability of each point in other directions, rest on that corrected potential. An exchange that DFT didn't follow can still end far below the adatom's lowest site.", "left_out": "The energies have no zero-point or thermal part, and no spin–orbit coupling. The cell is neutral, and the surface has no defects but those named."}, "known_errors": ["No measurement on a strained, capped, alloyed or partly covered metal was compared. Against 87 measured barriers on flat faces, mostly of metals, r²SCAN+rVV10's median error is 26% (0.08 eV), more often too high than too low, which misses our mark of 20%. Between cases that share an adatom or a substrate and differ by over 0.1 eV, it has the right order in 169 of 186 pairs, with a mean error of 47% of the mean difference. The measurements have errors too, and those of different laboratories sometimes differ severalfold. On the 67 that all three have, the median errors are 25% in r²SCAN+rVV10, 26% in PBEsol and 19% in RPBE.", "Against 26 measured adsorption energies of metal atoms, nearly all on metals, r²SCAN+rVV10's median error is 26% (0.53 eV; always guessing the measured median gives 15%), and it binds too strongly in 21. That misses our mark of 10%.", "A harder search from other starts, begun on another potential, was made for 24 random cases of this sort. It changed none of 31 barriers by over 0.03 eV, and 2 more had a value in only one of the searches. Rearranged structures are only met by chance, and it met one over 0.1 eV below the usual search's lowest in 1 of those cases. In one its lowest site was 1.6 eV (20%) higher.", "In 15 random cases on flat metals, two more layers with a finer k-mesh and more vacuum changed barriers by a mean of 0.01 eV (2% of their mean size) and at most 0.03 eV, and adsorption energies by a mean of 0.04 eV (1% or less of their mean size) and at most 0.14 eV. In 1 case the larger cell gave no barrier. In one more the two cells' lowest sites were unlike structures, 2.8 eV apart.", "In 11 random cases on flat metals, a wider cell changed barriers by a mean of 0.01 eV (3% of their mean size) and at most 0.07 eV, and adsorption energies by a mean of 0.04 eV (1% of their mean size) and at most 0.11 eV. In one more the two cells' lowest sites were unlike structures, 1.1 eV apart."], "meanings": "An adsorption energy is from the clean slab and the free atom, and is negative where the atom binds. A barrier for hopping is the highest saddle on the lowest route that was found from the adatom's lowest site to a copy of it, less that site's energy. A structure counts as rearranged, and not as a site, if an atom of the slab has left its place, or if the adatom lies over 2 Å below where it would touch the slab from above (by covalent radii).", "energies_eV": {"barrier for hopping, in the easiest direction": {"r²SCAN+rVV10": 0.157, "PBEsol": 0.157, "RPBE": 0.171}, "adsorption energy": {"r²SCAN+rVV10": -4.875, "PBEsol": -5.644, "RPBE": -4.604}}, "agreement_between_methods": ["The barrier for hopping spans 0.014 eV among these 3 methods, or 9% of their mean size.", "The adsorption energy spans 1.040 eV among these 3 methods, or 21% of their mean size.", "They agree on the sign of each energy that more than one of them gives."], "rates_per_second": {"about": "At 25, 100, 250 and 400 °C, for crossing one copy of that saddle from the site that its barrier counts from, by transition-state theory with no tunnelling or recrossing. Every method takes r²SCAN+rVV10's prefactors, which treat the adatom alone, on a held slab, as a quantum harmonic oscillator. The prefactors haven't been checked against measurements, and an error of 0.1 eV in a barrier changes a rate 49-fold at 25 °C and 5.6-fold at 400 °C.", "hopping, in the easiest direction": {"prefactor": "1.7e12, 1.7e12, 1.7e12, 1.7e12 (from vibrations of 1.4, 2.7 and 5.1 THz at the site, and 2.3 and 4.8 THz across the saddle)", "note": "The barrier is under 3 kT from 400 °C in r²SCAN+rVV10, PBEsol and RPBE. The motion is then no longer by separate hops, and the rate is only a scale.", "r²SCAN+rVV10": "3.8e9, 1.3e10, 5.2e10, 1.1e11", "PBEsol": "3.8e9, 1.3e10, 5.2e10, 1.1e11", "RPBE": "2.2e9, 8.3e9, 3.8e10, 8.9e10", "fastest_over_slowest": "1.7, 1.5, 1.4, 1.3"}}, "routes_in_r²SCAN+rVV10": {"barrier for hopping, in the easiest direction": "Routes of this height span the whole plane. On the corrected potential one of them has 1 move, of 2.7 Å, and advances by (2.7, 0.0) Å."}, "sites_and_saddles_in_r²SCAN+rVV10": {"lowest site": {"place": "a long bridge (the lattice's own site)", "nearest_neighbours_A": "2 Nb at 2.57, 1 Nb at 2.96, 1 Nb at 2.97", "height_over_the_clean_slab's_outermost_atom_A": 1.91, "most_displaced_atom_of_the_slab": "Nb, by 0.09 Å", "adatom's_Bader_charge_e": -0.02, "adatom's_Hirshfeld_moment_muB": 1.36, "cell's_moment_muB": 1.7, "change_in_the_work_function_eV": -0.5, "atoms_around_the_adatom_A": "Nb 0.00 0.00 0.00; Nb 0.94 1.31 -2.00; Nb -0.93 -1.32 -2.00; Nb -1.87 1.32 -1.87; Nb 1.88 -1.33 -1.87; Nb -0.03 3.91 -1.87; Nb -3.69 -1.28 -1.87; Nb 3.70 1.27 -1.87; Nb 0.03 -3.91 -1.87; Nb 0.00 0.00 -4.34"}, "saddle of the hop": {"energy_over_the_lowest_site_eV": 0.157, "place": "a short bridge", "nearest_neighbours_A": "2 Nb at 2.52", "height_over_the_clean_slab's_outermost_atom_A": 1.96, "most_displaced_atom_of_the_slab": "Nb, by 0.13 Å", "adatom's_Bader_charge_e": -0.01, "adatom's_Hirshfeld_moment_muB": 1.65, "cell's_moment_muB": 1.78, "change_in_the_work_function_eV": -0.51, "adatom's_rough_share_of_the_motion_along_the_path": 0.95, "atoms_around_the_adatom_A": "Nb 0.00 0.00 0.00; Nb -0.51 1.37 -2.05; Nb 0.50 -1.38 -2.05; Nb 2.25 1.24 -1.90; Nb -2.27 -1.25 -1.90; Nb 3.25 -1.32 -1.92; Nb -3.26 1.32 -1.92"}}, "clean_surface": {"work_function_eV": {"r²SCAN+rVV10": 4.84, "PBEsol": 4.75, "RPBE": 4.5}, "top_layer's_d_band_centre_from_the_Fermi_level_eV": {"r²SCAN+rVV10": {"Nb": 0.98}}}, "free_atom": {"moment_muB": {"r²SCAN+rVV10": 5.0, "PBEsol": 5.0, "RPBE": 5.0}, "has_fractional_occupations_in": ["PBEsol"]}, "notes_on_the_results": {"doubts": ["The methods give the adatom unlike spins at its lowest site, with 1.4 μB in r²SCAN+rVV10, 0.0 μB in PBEsol and 0.9 μB in RPBE."]}, "run_times": ["r²SCAN+rVV10 relaxation of a bulk metal in the DFT code (1 atoms): 9 s on 8 vCPUs (AMD EPYC).", "r²SCAN+rVV10 relaxation of a clean slab (80 atoms): 554 s on 16 vCPUs (AMD EPYC).", "search for sites and paths on the learned potential PET-MAD-S v1.6.0 (81 atoms): 256 s on 8 vCPUs (AMD EPYC).", "r²SCAN+rVV10 single points that steer the search in the DFT code, 3 runs (81 atoms): 139 to 490 s each on 16 vCPUs (AMD EPYC, Intel Xeon).", "search for sites and paths on the learned potential PET-OMat-S v1.0.0, corrected to the DFT points so far, 2 runs (81 atoms): 207 to 264 s each on 8 vCPUs (AMD EPYC, Intel Xeon).", "r²SCAN+rVV10 points that settle a minimum, and its search for lower states, in the DFT code (81 atoms): 689 s on 16 vCPUs (AMD EPYC).", "r²SCAN+rVV10 points that settle a saddle, and its search for lower states, in the DFT code (81 atoms): 1,698 s on 16 vCPUs (Intel Xeon).", "r²SCAN+rVV10 single point of a clean slab, with the search for lower states, in the DFT code (80 atoms): 842 s on 16 vCPUs (Intel Xeon 6975P-C).", "r²SCAN+rVV10 states of a free atom in the DFT code (1 atoms): 89 s on 8 vCPUs (AMD EPYC).", "r²SCAN+rVV10 single points for the adatom's vibrations in the DFT code, 2 runs (81 atoms): 1,036 to 1,471 s each on 16 vCPUs (Intel Xeon, Intel Xeon 6975P-C).", "PBEsol relaxation of a bulk metal in the DFT code (1 atoms): 8 s on 8 vCPUs (AMD EPYC).", "PBEsol relaxation of a clean slab, 2 runs (80 atoms): 40 to 254 s each on 16 vCPUs (AMD EPYC).", "PBEsol single point of a clean slab, with the search for lower states, in the DFT code (80 atoms): 326 s on 16 vCPUs (AMD EPYC).", "PBEsol states of a free atom in the DFT code (1 atoms): 28 s on 8 vCPUs (AMD EPYC).", "PBEsol points that settle a minimum, and its search for lower states, in the DFT code (81 atoms): 2,215 s on 16 vCPUs (Intel Xeon).", "PBEsol points that settle a saddle, and its search for lower states, in the DFT code (81 atoms): 1,248 s on 16 vCPUs (Intel Xeon).", "RPBE relaxation of a bulk metal in the DFT code (1 atoms): 7 s on 8 vCPUs (AMD EPYC).", "RPBE relaxation of a clean slab, 2 runs (80 atoms): 35 to 263 s each on 16 vCPUs (AMD EPYC).", "RPBE single point of a clean slab, with the search for lower states, in the DFT code (80 atoms): 302 s on 16 vCPUs (AMD EPYC).", "RPBE states of a free atom in the DFT code (1 atoms): 17 s on 8 vCPUs (AMD EPYC).", "RPBE points that settle a minimum, and its search for lower states, in the DFT code (81 atoms): 544 s on 16 vCPUs (Intel Xeon 6975P-C).", "RPBE points that settle a saddle, and its search for lower states, in the DFT code (81 atoms): 1,745 s on 16 vCPUs (Intel Xeon)."]}